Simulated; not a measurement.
{"formula": "SiS2", "space_group": "P2_1/c", "property": "refractive index and optical absorption", "method": {"name": "r²SCAN+rVV10 by independent particles, moved to HSE06's gap, without excitons, local fields, phonons or spin–orbit coupling", "program": "dft", "known_error": "In our tests on 54 crystals with direct gaps over 1.2 eV, it missed the refractive index measured below the gap by 3% on average, while Abbe numbers were about a quarter too high, and absorption near the edge was often only half the measured."}, "notes": ["Local fields would lower the index and the absorption most for light polarised perpendicular to its layers. In our tests on four layered semiconductors, that index less the one within the layers was 0.2 to 0.6 too high, so a large birefringence may be half the real one, and a small one many times too small or of the wrong sign.", "Coordinates of k are in the reciprocal axes of the conventional cell.", "The remaining notes are on the crystal's structure and ground state.", "A crystal with this formula and space group has been made, but this one began from another, predicted structure, and needn't have the same arrangement of atoms.", "The gap in r²SCAN+rVV10 is typically 20 to 30% too narrow, by our tests."], "structure": {"cell": {"a": 6.073, "b": 16.091, "c": 5.876, "beta": 101.71}, "sites": [["Si", "4e", 0.1227, 0.0642, 0.1226], ["Si", "4e", 0.365, 0.1947, 0.3569], ["S", "4e", 0.0074, 0.047, 0.758], ["S", "4e", -0.0112, 0.6797, 0.2608], ["S", "4e", 0.4905, 0.1953, 0.7248], ["S", "4e", 0.4764, 0.0787, 0.2447]], "relaxed_in": "r²SCAN+rVV10", "starting_structure": "a guess, made by putting other elements into another crystal's structure, and relaxing or resizing it with learned potentials"}, "values": {"refractive_index_at_long_wavelengths": 2.14, "electronic_permittivity": 4.58, "refractive_index_at_589_nm": 2.2, "refractive_index_at_589_nm_by_polarisation": {"at 21° from a": 2.13, "along b": 2.24, "at 32° from c": 2.24}, "birefringence_at_long_wavelengths": 0.106, "birefringence_at_589_nm": 0.116, "abbe_number": 25, "onset_of_direct_absorption_at_1_per_μm_eV": 4.49, "onset_above_band_gap_eV": 0.21, "onset_of_direct_absorption_at_10_per_μm_eV": 4.95, "direct_absorption_at_589_nm_per_μm": 0, "efficiency_of_an_ideal_solar_cell_0.5_μm_thick_by_direct_absorption_percent": 0.0}, "ground_state": {"method": "r²SCAN+rVV10", "program": "dft", "energy_above_hull_meV_per_atom": 0, "magnetic_order": "none"}, "notes_on_the_results": {"notes": ["Every transition is moved up by 0.73 eV, which makes the least direct gap 4.29 eV, as in HSE06. That is also its band gap, to within 0.02 eV.", "The transition across r²SCAN+rVV10's least direct gap, at a point near k = (0.3, 0, −0.55), is weak: its Kane energy 2|p|²/m is 0.11 eV, as a mean over polarisations. That is summed over the 2 transitions within about 0.03 eV of the lowest. The first transition at that point whose mean Kane energy is 1 eV or more lies 1.27 eV higher.", "Some polarisation reaches 1 per μm at 4.39 eV, and at 4.65 eV all of them do, a spread of 0.26 eV. The first polarisation lies at 20° from c and the last at 33° from a, 89° apart.", "Up to 11 eV, the mean ε₂, smoothed, has a peak of 9.7 at 8.6 eV.", "The onsets share the error of HSE06's gap. In our tests on crystals other than halides to which it gave 4 to 6 eV, HSE06 missed 14 measured band gaps by 0.4 eV on average, nearly always too narrow, and 28 edges of absorption by as much, either way."]}, "run_times": {"this_property": ["HSE06 single point with band energies (24 atoms, 10 k-points, bands at 8 k-points): 29 s on 16 vCPUs (AMD EPYC).", "r²SCAN+rVV10 single point with independent-particle optics, 2 runs (24 atoms, 30 k-points): 26 s (1 k-point for the optics, 53 empty bands) and 3.5 min (104 empty bands) on 16 vCPUs (AMD EPYC).", "Together these used 70 vCPU-minutes."]}}